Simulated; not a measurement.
{"formula": "Tl3Bi2AsTe6", "space_group": "C2/m", "property": "Bader charges", "method": {"name": "r²SCAN+rVV10, with Bader's analysis of the density", "program": "our DFT code", "known_error": "In our tests on over 100 crystals, our DFT code's and VASP's mean charges of an element differed by 0.01 e in the median, and by about 0.3 e at most, in perchlorates, where our DFT code's match a calculation with all the electrons."}, "notes": ["A Bader charge is not an oxidation state: in a salt it's usually smaller, and in an alloy it also counts how the atoms share the space.", "Our own script averages the atoms' charges, and gives any maximum of the density on a bond between two like atoms of a non-metal or metalloid to those atoms.", "The values leave out spin–orbit coupling.", "The remaining notes are on the crystal's structure and ground state.", "Without spin–orbit coupling, the gap in r²SCAN+rVV10 of a compound of Pb, Bi or Po can be far wider than the real one, as it is in PbTe and Bi₂Te₃.", "With spin–orbit coupling a gap in r²SCAN+rVV10 is usually too narrow, so it needn't be nearer the real one than the gap without."], "values": {"mean_charges_e": {"Tl": 0.43, "Bi": 0.81, "As": 0.29, "Te": -0.53}, "mean_basin_volumes_Å3": {"Tl": 31.3, "Bi": 27.0, "As": 20.9, "Te": 38.2}}, "structure": {"cell": {"a": 7.683, "b": 13.269, "c": 8.213, "beta": 107.99}, "sites": [["Tl", "2a", 0, 0, 0], ["Tl", "4g", 0, 0.3225, 0], ["Bi", "4h", 0, 0.1655, 0.5], ["As", "2d", 0, 0.5, 0.5], ["Te", "4i", 0.2622, 0, 0.7236], ["Te", "8j", 0.2274, 0.3436, 0.7153]], "relaxed_in": "r²SCAN+rVV10", "starting_structure": "a calculated one from the Alexandria database"}, "ground_state": {"method": "r²SCAN+rVV10", "program": "our DFT code", "energy_above_hull_meV_per_atom": 14, "magnetic_order": "none"}, "run_times": {"this_property": ["Our DFT code, r²SCAN+rVV10 single point with Bader charges (12 atoms, 100 k-points): 11 s on 16 vCPUs (AMD EPYC)."]}}